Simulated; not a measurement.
{"formula": "Fe3Co4Si", "space_group": "I4/mmm", "property": "surface energy and work function", "of": {"face": "(0 0 1)", "termination": "half a plane of FeSi, with 2 Co at 1.40 Å beneath it as cut"}, "method": {"name": "r²SCAN on a slab", "program": "dft", "known_error": "In our r²SCAN tests on four faces of Fe and Ni, work functions were 0.25 to 1.0 eV too low, and Fe's mean surface energy matched measurement; other magnets' are untested."}, "notes": ["The slab was started in the crystal's magnetic order, and no other was tried at the face.", "The surface stress is rough: in our test on one face of a metal, it went from 0.8 to 1.9 N/m with the mesh and the thickness.", "The moments are sizes, for each element's outermost atoms, however deep those lie. Each is within a sphere whose radius is about 0.4 of its atom's shortest bond, so a change in that bond at the face changes the value by that alone.", "The cut leaves half of one plane on each side, and a face that ends in a whole plane can have very different values.", "The slab is bare and stoichiometric. A learned potential (PET-OMat) chose its cut and starting positions, from which r²SCAN relaxed it. A reconstruction may have been missed, and no other thickness was tried.", "The remaining notes are on the crystal's structure and ground state.", "r²SCAN puts the magnetic metals Cr, Fe and Co too low in energy beside many of their compounds, so one that has been made can seem unstable, most of all where that element is among its competing phases.", "r²SCAN can give a metal moments that are too large, or that the real one lacks, and can choose the wrong order."], "structure": {"cell": {"a": 3.995, "c": 11.263}, "sites": [["Fe", "2a", 0, 0, 0], ["Fe", "4e", 0, 0, 0.2525], ["Co", "8g", 0, 0.5, 0.1244], ["Si", "2b", 0, 0, 0.5]], "relaxed_in": "r²SCAN", "starting_structure": "a calculated one from the Alexandria database", "slab": {"atoms": 32, "thickness_A": 11.3, "surface_cell": {"a": 5.65, "b": 5.65, "gamma": 90.0}}}, "values": {"surface_energy_J_per_m2": 2.89, "work_function_eV": 4.22, "tensile_surface_stress_averaged_over_directions_N_per_m": 2.7, "outer_atoms_move_out_from_slab_middle_A": {"Fe": -0.1, "Si": -0.21}, "moment_within_spheres_of_topmost_atoms_μB": {"Fe": 3.12, "Co": 1.81}, "their_moment_within_spheres_in_the_crystal_μB": {"Fe": 3.07, "Co": 1.76}}, "ground_state": {"method": "r²SCAN", "program": "dft", "energy_above_hull_meV_per_atom": 13, "magnetic_order": "ferromagnetic"}, "notes_on_the_results": {"notes": ["The cut breaks 25.1 Co–Si (2.44 Å), 25.1 Fe–Co (2.44 Å), 18.8 Fe–Si (2.79 to 2.82 Å), 12.5 Co–Co (2.80 Å) and 6.3 Fe–Fe (2.84 Å) bonds per nm², for the two new faces together.", "Another cut of this face gives 2.77 J/m², as the mean of its two sides."]}, "run_times": {"this_property": ["The learned potential PET-OMat, first guess at the structure, which DFT may not use (8 atoms): 12 s on 4 vCPUs (AMD EPYC).", "The learned potential PET-OMat, screening and relaxations of candidate slabs, 3 runs (at most 96 atoms): from 30 s (1 face) to 2.5 min (14 faces) on 16 vCPUs (AMD EPYC), summing to 3.5 min.", "r²SCAN relaxation in a fixed cell (48 atoms, 49 k-points, spin-polarised, cell with vacuum, 4 steps): 2.7 min on 16 vCPUs (AMD EPYC).", "r²SCAN single point, 2 runs (spin-polarised): 1.9 min (8 atoms, 3,300 k-points) and 4.2 min (48 atoms, 100 k-points, cell with vacuum) on 16 vCPUs (Intel Xeon).", "r²SCAN single point (8 atoms, 3,528 k-points, spin-polarised): 1.8 min on 4 vCPUs (AMD EPYC 9R45).", "r²SCAN relaxation in a fixed cell, 5 runs (spin-polarised, cell with vacuum): from 32 s (16 atoms, 100 k-points, 5 steps) to 7.2 min (48 atoms, 40 k-points, 5 steps) on 16 vCPUs, summing to 16 min.", "r²SCAN single point, 8 runs (spin-polarised): from 50 s (16 atoms, 196 k-points, cell with vacuum) to 8.7 min (48 atoms, 70 k-points, cell with vacuum) on 16 vCPUs (Intel Xeon), summing to 24 min.", "Together these used 14 vCPU-hours.", "These runs were for 6 cuts of its faces together."]}}